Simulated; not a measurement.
{"series": "A metal's adatom takes a ligand from the terrace and desorbs (the element that it takes: F; the atoms of that element that it already has: 0; its other ligands, which are O atoms: 3; the atoms of that element on the cell's terrace: 9)", "what_changes": "the metal and its face", "about": "These values are gathered from the members' own records, and the series may have further members that aren't given here. A pair of members is compared in the methods that have both. The methods disagree on it if two put it in opposite orders, each by more than any stated margin, and it's otherwise too close to tell if one is within that margin. Signs are counted likewise. A percentage is null where the mean size is within the margin. Agreement between methods doesn't show that they're right.", "quantities": [{"quantity": "the barrier to the ligand's uptake, from the lowest earlier minimum, in eV", "methods_and_checks": [{"for": ["Re on Re(0001)", "Ru on Ru(0001)"], "about": "Plane-wave PAW DFT on slabs in the DFT code, with no zero-point terms. A learned potential proposed the structures, r²SCAN+rVV10 converged them, and any other method is a single point on those. This sort of step hasn't been checked against measurements. In a related check of 14 measured bonds of H, O, Cl and I atoms to metals, r²SCAN+rVV10 overbound by a mean 12% (28% in the four with a halogen), where RPBE erred by 5%. RPBE has no dispersion term, so can put a state that dispersion binds, as it does a large adsorbed molecule, far too high. The methods' agreement is therefore also counted without it. Each member's path starts from just one arrangement. So a difference of several tenths of an eV, or as much as a barrier itself, may only reflect the side from which the ligand comes, or a missed path."}, {"for": ["Ru on Ru(10-10)"], "about": "Plane-wave PAW DFT on slabs in the DFT code, with no zero-point terms. A learned potential proposed the structures, r²SCAN+rVV10 converged them, and any other method is a single point on those. This sort of step hasn't been checked against measurements. In a related check of 14 measured bonds of H, O, Cl and I atoms to metals, r²SCAN+rVV10 overbound by a mean 12% (28% in the four with a halogen), where RPBE erred by 5%. The methods' agreement is therefore also counted without them. Each member's path starts from just one arrangement. So a difference of several tenths of an eV, or as much as a barrier itself, may only reflect the side from which the ligand comes, or a missed path."}], "members": [{"member": "Re on Re(0001)", "note": "Another ligand's bond also changes on the way, so the path isn't that of this uptake alone. It counts from a form of the surface 0.11 eV below the prepared one."}, {"member": "Ru on Ru(0001)", "note": "Its own record lists a doubt. Its path ends 0.17 eV above the lowest adsorbed product found. DFT also followed a path whose top lies 0.42 eV lower. It was passed over for a side reaction or for its product, so there may be an easier way.", "r²SCAN+rVV10": 1.1, "rev-vdW-DF2": 0.98, "RPBE": 0.96}, {"member": "Ru on Ru(10-10)", "note": "Its own record lists a doubt. Its path ends 0.33 eV above the lowest adsorbed product found.", "r²SCAN+rVV10": 0.08, "rev-vdW-DF2": 0.06, "RPBE": 0.05}], "agreement": {"margin": 0.03, "rev-vdW-DF2 against r²SCAN+rVV10": {"on_each_member's_sign": {"agree": 2, "disagree": 0}, "on_each_pair's_order": {"agree": 1, "disagree": 0}, "mean_difference": -0.07, "mean_absolute_difference_as_percent_of_the_mean_size": 11.9, "mean_absolute_difference_in_changes_between_members_as_percent_of_their_mean_size": 9.8}, "RPBE against r²SCAN+rVV10": {"on_each_member's_sign": {"agree": 2, "disagree": 0}, "on_each_pair's_order": {"agree": 1, "disagree": 0}, "mean_difference": -0.085, "mean_absolute_difference_as_percent_of_the_mean_size": 14.4, "mean_absolute_difference_in_changes_between_members_as_percent_of_their_mean_size": 10.8}}}, {"quantity": "the reaction energy of the ligand's uptake, to the lowest adsorbed product found, in eV", "methods_and_checks": [{"for": ["Re on Re(0001)", "Ru on Ru(0001)"], "about": "Plane-wave PAW DFT on slabs in the DFT code, with no zero-point terms. A learned potential proposed the structures, r²SCAN+rVV10 converged them, and any other method is a single point on those. This sort of step hasn't been checked against measurements. In a related check of 14 measured bonds of H, O, Cl and I atoms to metals, r²SCAN+rVV10 overbound by a mean 12% (28% in the four with a halogen), where RPBE erred by 5%. RPBE has no dispersion term, so can put a state that dispersion binds, as it does a large adsorbed molecule, far too high. The methods' agreement is therefore also counted without it."}, {"for": ["Ru on Ru(10-10)"], "about": "Plane-wave PAW DFT on slabs in the DFT code, with no zero-point terms. A learned potential proposed the structures, r²SCAN+rVV10 converged them, and any other method is a single point on those. This sort of step hasn't been checked against measurements. In a related check of 14 measured bonds of H, O, Cl and I atoms to metals, r²SCAN+rVV10 overbound by a mean 12% (28% in the four with a halogen), where RPBE erred by 5%. The methods' agreement is therefore also counted without them."}], "members": [{"member": "Re on Re(0001)", "note": "Its own record lists a doubt. It counts from a form of the surface 0.11 eV below the prepared one.", "r²SCAN+rVV10": -0.15, "rev-vdW-DF2": 0.1}, {"member": "Ru on Ru(0001)", "note": "Its own record lists a doubt.", "r²SCAN+rVV10": 0.19, "rev-vdW-DF2": 0.15}, {"member": "Ru on Ru(10-10)", "note": "Its own record lists a doubt.", "r²SCAN+rVV10": -0.57, "rev-vdW-DF2": -0.56, "RPBE": -0.68}]}, {"quantity": "the desorption energy of the lowest adsorbed product found, in eV", "methods_and_checks": [{"for": ["Re on Re(0001)", "Ru on Ru(0001)"], "about": "Plane-wave PAW DFT on slabs in the DFT code, with no zero-point terms. A learned potential proposed the structures, r²SCAN+rVV10 converged them, and any other method is a single point on those. This sort of step hasn't been checked against measurements. In a related check of 14 measured bonds of H, O, Cl and I atoms to metals, r²SCAN+rVV10 overbound by a mean 12% (28% in the four with a halogen), where RPBE erred by 5%. RPBE has no dispersion term, so can put a state that dispersion binds, as it does a large adsorbed molecule, far too high. The methods' agreement is therefore also counted without it."}, {"for": ["Ru on Ru(10-10)"], "about": "Plane-wave PAW DFT on slabs in the DFT code, with no zero-point terms. A learned potential proposed the structures, r²SCAN+rVV10 converged them, and any other method is a single point on those. This sort of step hasn't been checked against measurements. In a related check of 14 measured bonds of H, O, Cl and I atoms to metals, r²SCAN+rVV10 overbound by a mean 12% (28% in the four with a halogen), where RPBE erred by 5%. The methods' agreement is therefore also counted without them."}], "members": [{"member": "Re on Re(0001)", "note": "Its own record lists a doubt.", "r²SCAN+rVV10": 2.74, "rev-vdW-DF2": 2.24}, {"member": "Ru on Ru(0001)", "note": "Its own record lists a doubt.", "r²SCAN+rVV10": 4.48, "rev-vdW-DF2": 3.89, "RPBE": 2.09}, {"member": "Ru on Ru(10-10)", "note": "Its own record lists a doubt.", "r²SCAN+rVV10": 5.77, "rev-vdW-DF2": 4.93, "RPBE": 2.53}]}, {"quantity": "the reaction energy, to the product in the gas, in eV", "methods_and_checks": [{"for": ["Re on Re(0001)", "Ru on Ru(0001)"], "about": "Plane-wave PAW DFT on slabs in the DFT code, with no zero-point terms. A learned potential proposed the structures, r²SCAN+rVV10 converged them, and any other method is a single point on those. This sort of step hasn't been checked against measurements. In a related check of 14 measured bonds of H, O, Cl and I atoms to metals, r²SCAN+rVV10 overbound by a mean 12% (28% in the four with a halogen), where RPBE erred by 5%. RPBE has no dispersion term, so can put a state that dispersion binds, as it does a large adsorbed molecule, far too high. The methods' agreement is therefore also counted without it."}, {"for": ["Ru on Ru(10-10)"], "about": "Plane-wave PAW DFT on slabs in the DFT code, with no zero-point terms. A learned potential proposed the structures, r²SCAN+rVV10 converged them, and any other method is a single point on those. This sort of step hasn't been checked against measurements. In a related check of 14 measured bonds of H, O, Cl and I atoms to metals, r²SCAN+rVV10 overbound by a mean 12% (28% in the four with a halogen), where RPBE erred by 5%. The methods' agreement is therefore also counted without them."}], "members": [{"member": "Re on Re(0001)", "note": "Its own record lists a doubt. It counts from a form of the surface 0.11 eV below the prepared one.", "r²SCAN+rVV10": 2.59, "rev-vdW-DF2": 2.34}, {"member": "Ru on Ru(0001)", "note": "Its own record lists a doubt.", "r²SCAN+rVV10": 4.67, "rev-vdW-DF2": 4.04, "RPBE": 1.98}, {"member": "Ru on Ru(10-10)", "note": "Its own record lists a doubt.", "r²SCAN+rVV10": 5.2, "rev-vdW-DF2": 4.37, "RPBE": 1.86}]}]}